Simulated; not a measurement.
{"formula": "K3USe4", "space_group": "P2/c", "property": "relaxed structure and formation energy", "method": {"name": "r²SCAN+rVV10", "program": "dft", "known_error": "On compounds of Pa to Cm in our tests, with or without rVV10, it missed over 50 measured formation enthalpies by 0.07 to 0.08 eV per atom and 147 volumes by 2.2% on average. Its competing phases and elements may have used any of our builds. Put on one zero, their energies agreed within 0.13 meV per atom in nine of ten, but about one magnetic run in fifty ended in another state."}, "notes": ["A learned potential took the relaxation's first steps, and DFT finished it. No distortion of lower symmetry was looked for, except any that an order of spins or orbitals brings, so the crystal may be unstable against one.", "The values with spin–orbit coupling rest on a further run, with no atom moved and the spins started along c. All the others leave it out. With Pa to Cm we haven't tested the coupling's effect on the formation energy against measurement, and it can differ much between functionals and between programs.", "The hull is built from a list of measured and predicted phases of these elements, in the same method. Most of those were relaxed by a learned potential and then loosely by DFT, which in a few left the potential's cell as it was.", "In our tests the cohesive energies of Th to Cm missed by up to 1 eV per atom.", "A label such as K1 counts that element's sites, in the structure's order.", "The formation energy is relative to bcc K, α-U and trigonal Se.", "Our list of phases has no other structure of this formula, so none was compared.", "A partly filled 5f shell has several states in r²SCAN, and a calculation can end in one that is up to 0.1 eV per atom above the lowest, with another gap and another ranking of the magnetic orders.", "The moments on uranium are the spins alone, without the orbital moment, which opposes the spin and is usually as large or larger. The real moments on uranium, and their order, may be quite different, or they may vanish.", "Uranium has no stable isotope, so this crystal is radioactive.", "Its gap is called direct or indirect in the zone of the magnetic cell, which is twice as large as the crystal's primitive cell and folds its bands. r²SCAN puts the filled 5f levels of uranium too high and the empty ones too low, so the real gap may be much wider than r²SCAN's.", "With spin–orbit coupling a gap in r²SCAN+rVV10 is usually too narrow, so it needn't be nearer the real one than the gap without.", "r²SCAN+rVV10 can choose the wrong magnetic order, or give one to a crystal that really has none."], "caution": "Some of these results are doubtful; see the notes after them.", "values": {"formation_energy_eV_per_atom": -1.505, "energy_above_hull_meV_per_atom": 0, "cohesive_energy_eV_per_atom": 3.95, "band_gap_eV": 1.26, "gap_is_direct": true, "least_direct_gap_eV": 1.26, "density_g_per_cm3": 4.42, "volume_Å3_per_atom": 31.5, "magnetic_order": "antiferromagnetic", "kind_of_order_is_decided_in_this_method": true, "net_moment_μB_per_formula_unit": 0.0, "formation_energy_with_spin_orbit_eV_per_atom": -1.517, "band_gap_with_spin_orbit_eV": 1.02, "dimensions_of_bonding": 3, "is_polar": false, "nearest_neighbours_Å": {"U–Se": 2.69, "K–Se": 3.16}, "neighbours": {"K1": "6 Se (2 at 3.16, 2 at 3.58 and 2 at 3.59 Å, the nearest two 161° apart) [KSe₆ octahedron, uneven bonds, angles 71 to 102°]", "K2": "6 Se (2 at 3.16, 2 at 3.19 and 2 at 3.51 Å) [KSe₆ octahedron, uneven bonds, angles 76 to 105°]", "K3": "6 Se (2 at 3.21, 2 at 3.24 and 2 at 3.25 Å) [KSe₆ octahedron, angles 74 to 106°]", "U": "6 Se (2 at 2.69, 2 at 2.82 and 2 at 2.84 Å) [USe₆ octahedron, angles 80 to 94°]", "Se1": "1 U at 2.69 Å and 5 K at 3.16 to 3.58 Å", "Se2": "2 U at 2.82 and 2.84 Å (100° apart) and 4 K at 3.19 to 3.59 Å"}, "lowest_mixture_of_other_formulas": [{"formula": "K2USe3", "space_group": "C2/m", "share_of_atoms": 0.75, "formation_energy_eV_per_atom": -1.606, "structure_is_by_analogy": true}, {"formula": "K2Se2", "space_group": "P-62m", "share_of_atoms": 0.25, "formation_energy_eV_per_atom": -1.11, "structure_is_from": "the Materials Project"}], "energy_above_that_mixture_meV_per_atom": -22}, "structure": {"cell": {"a": 7.972, "b": 9.02, "c": 7.441, "beta": 109.64}, "sites": [["K", "2e", 0, 0.113, 0.25], ["K", "2e", 0, 0.6173, 0.25], ["K", "2f", 0.5, 0.8851, 0.25], ["U", "2f", 0.5, 0.3765, 0.25], ["Se", "4g", 0.2774, 0.1695, 0.0385], ["Se", "4g", 0.3028, 0.3984, 0.5001]], "relaxed_in": "r²SCAN+rVV10", "before_relaxation": {"source": "a calculated one from the Alexandria database", "space_group": "P2/c", "cell": {"a": 8.111, "b": 9.169, "c": 7.544, "beta": 109.66}, "sites": [["K", "2e", 0, 0.1157, 0.25], ["K", "2e", 0, 0.6171, 0.25], ["K", "2f", 0.5, 0.8848, 0.25], ["U", "2f", 0.5, 0.3778, 0.25], ["Se", "4g", 0.2788, 0.1726, 0.0426], ["Se", "4g", 0.3069, 0.4005, 0.4989]]}}, "notes_on_the_results": {"notes": ["Through its 6 Se, U shares edges with 2 U. That count leaves out K.", "The relaxed crystal is itself among the listed phases, one from Alexandria.", "Its band edges weren't searched for again with spin–orbit coupling, so its gap with that may be too wide."]}, "run_times": {"relaxation_and_ground_state": ["The learned potential PET-OMat, first guess at the structure, which DFT may not use (16 atoms): 10 s on 4 vCPUs (AMD EPYC).", "r²SCAN+rVV10 single point, 14 runs (spin-polarised): from 9 s (16 atoms, 20 k-points) to 50 s (32 atoms, 45 k-points) on 16 vCPUs, summing to 5.6 min.", "r²SCAN+rVV10 single point (16 atoms, 40 k-points, light settings): 30 s on 4 vCPUs (Intel Xeon).", "r²SCAN+rVV10 relaxation (16 atoms, 40 k-points, spin-polarised, 5 steps): 3.5 min on 16 vCPUs (Intel Xeon).", "r²SCAN+rVV10 single point with band energies, 3 runs (32 atoms, spin-polarised): from 52 s (12 k-points, bands at 13 k-points) to 2.3 min (45 k-points, bands at 61 k-points) on 16 vCPUs (Intel Xeon), summing to 5.2 min.", "r²SCAN+rVV10+SOC single point with band energies (32 atoms, 12 k-points, bands at 13 k-points): 4.5 min on 16 vCPUs (Intel Xeon).", "Together these used 5.1 vCPU-hours."]}}